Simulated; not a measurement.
{"formula": "Na2BeB2O5", "space_group": "C2/c", "property": "point defect", "of": {"defect": "Be on B's site"}, "method": {"name": "HSE06 supercell at one k-point, with the atoms held where r²SCAN left them after a search in PBEsol, and corrected for its size", "program": "VASP 6.6.1, with our DFT code for the band gap and the permittivities, and pydefect 0.10.1 for the correction", "known_error": "This sort of defect wasn't checked systematically, but donors' levels deeper than 0.1 eV were 0.3 eV from measured ones on average, and anion vacancies' 0.5 eV; it binds localised holes less deeply than our study in r²SCAN, by up to 2 eV in the widest gaps."}, "notes": ["Charges from +1 to −1 were calculated, in a supercell of 80 atoms whose images lie 9.7 Å apart. There, at one mean-value k-point, away from Γ, VASP relaxed seven defect structures with PBEsol, and then, with r²SCAN, the best at each charge that the defect held. A relaxation stops, often at its first step in the second functional, once it is predicted to gain under 4 meV more in the first or 8 meV in the second, and that gain is counted. One that runs out of steps may have up to 50 meV left. The size correction (after Kumagai and Oba) uses a static permittivity of 4.6 to 6.1 by axis.", "Only the nearest neighbours are listed, so longer bonds may be left out.", "The remaining notes are on the crystal's structure and ground state.", "The gap in r²SCAN is typically 20 to 30% too narrow, by our tests."], "caution": "Some of these results are doubtful; see the notes after them.", "values": {"host_band_gap_eV": 6.76, "stable_charges": [0, -1], "further_charges_may_be_stable": true, "transition_levels": [{"charges": "0/-1", "above_valence_band_eV": 1.73, "below_conduction_band_eV": 5.03}]}, "structure": {"cell": {"a": 5.782, "b": 8.143, "c": 8.868, "beta": 100.28}, "sites": [["Na", "8f", 0.0148, 0.1948, 0.0749], ["Be", "4e", 0, 0.7904, 0.25], ["B", "8f", 0.1652, 0.4928, 0.6768], ["O", "4e", 0, 0.4267, 0.25], ["O", "8f", 0.1559, 0.3277, 0.6588], ["O", "8f", 0.1697, 0.0888, 0.8722]], "relaxed_in": "r²SCAN", "starting_structure": "a measured one from the Crystallography Open Database"}, "ground_state": {"method": "r²SCAN", "program": "our DFT code", "energy_above_hull_meV_per_atom": 0, "magnetic_order": "none"}, "notes_on_the_results": {"notes": ["VASP then ran HSE06 on two of the defect's structures and on the perfect cell, with the atoms held. Those are the states that were stable in r²SCAN or might become so, and the hybrid hasn't tested any other charge. The valence-band top is the perfect cell's highest level, moved by r²SCAN's step from its k-point to the true top, and the gap of 6.8 eV is HSE06's by our DFT code.", "As the Fermi level rises through the gap, the defect's charge goes from 0 to −1. (0/−1) lies 1.73 eV above the valence-band top and 5.03 eV below the conduction-band bottom. No positive state was found to be stable in the gap (but no starting structure put a second hole into the first one's distortion).", "Counting from the valence-band top, the study from r²SCAN's energies, in the same gap, has (0/−1) at 2.87 eV. That study's energy at a charge of 0 isn't plain r²SCAN's, whose self-interaction tends to spread a carrier. The trapped hole's energy is taken from its orbital, as calculated in the same structure without that carrier.", "At a charge of −1, it has 3 O at 1.49 to 1.55 Å, where B had 3 O at 1.35 to 1.41 Å. At a charge of 0, with one unpaired electron and 66% of the atoms' spin on one O, it has 3 O at 1.45 to 1.52 Å, where B had 3 O at 1.35 to 1.41 Å.", "With self-interaction taken out, the study in r²SCAN traps a hole 2.87 eV from the valence-band top, at a charge of 0. Methods can differ by half an eV or more on such a carrier, even on one structure.", "HSE06 often makes so wide a gap too narrow, by a few tenths of an eV or, in the widest, by over 2 eV, so levels may lie further from one edge or both than is given, and one just inside the true gap may be missed."]}, "run_times": {"this_property": ["Our DFT code, r²SCAN single point (20 atoms, 42 k-points): 16 s on 4 vCPUs (Intel Xeon).", "Our DFT code, HSE06 single point with band energies (20 atoms, 30 k-points, bands at 2 k-points): 78 s on 16 vCPUs (Intel Xeon).", "Our DFT code, r²SCAN single point with band energies (20 atoms, 108 k-points, bands at 4 k-points): 22 s on 4 vCPUs (Intel Xeon).", "Our DFT code, r²SCAN DFPT Γ-point phonons, permittivity and Born charges with their ground state (20 atoms, 42 k-points, further k-points of its own for the field's response): 41 s on 16 vCPUs (Intel Xeon).", "pydefect, finite-size charge corrections, 16 runs: 1 to 3 s each on 4 vCPUs (AMD EPYC), summing to 31 s.", "Its runs, timed or not, include those on the perfect crystal, and the semilocal search for the defect's structures."]}}